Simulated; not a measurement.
{"subject": "2H-WS₂ with V on 12.5% of the W sites (2.3×10²¹ cm⁻³)", "series": ["Dopants on 12.5% of the W sites of 2H-WS₂ (2.3×10²¹ cm⁻³)", "V on W in 2H-WS₂"], "host": {"name": "2H-WS₂", "space_group": "P6_3/mmc", "conventional_vectors_ang": {"a": [3.17, 0.0, 0.0], "b": [-1.585, 2.746, 0.0], "c": [0.0, 0.0, 12.494]}, "about": "Its lattice was relaxed beforehand in our DFT code, with r²SCAN+rVV10. It's the bulk layered crystal, and not a monolayer. Where the cell has several layers, only one holds a dopant.", "conduction_edge_at": "0.53 of the way from Γ to K", "valence_edge_at": "Γ"}, "cell": {"about": "One neutral dopant in a periodic cell with the undoped lattice, so the dopants form an ordered array, all of them substitutional, with no pairs, clusters or compensating defects. It doesn't show whether so much can be dissolved, or how much of it would be active in a real sample. In particular, one neutral dopant can't form a negative DX centre by taking another's electron.", "formula": "W7S16V", "nearest_dopants_apart_ang": 6.3, "vectors_ang": [[3.17, 5.491, 0.0], [-3.17, 5.491, 0.0], [0.0, 0.0, 12.494]]}, "structure": {"method": "r²SCAN+rVV10 in VASP 6.6.1 (our patched build), on a k-mesh of 4×4×4, shifted off Γ, with our own optimiser. PBEsol first relaxed 6 starts with no symmetry in a cell of 72 atoms: the dopant on its site, with its neighbours moved out or in, with a bond broken in either of two ways, and shaken. r²SCAN+rVV10 then relaxed the lowest few there, each with the symmetry that it nearly had, and the best once more with no symmetry and a bond stretched. The lowest, and up to three others that might be lower at this concentration, were then relaxed in this cell. A form with less symmetry is taken only if it's lower by about 0.03 eV. In r²SCAN+rVV10, a dopant whose valence differs from the replaced atom's began with a moment, and unless one is given lost it, or was lower without it. A hybrid's own relaxation, which wasn't run, might trap a carrier that this leaves free.", "site": "W site, beside 6 S", "point_group": "-6m2", "keeps_the_site's_symmetry": true, "dopant's_move_ang": 0.0, "bonds_ang": ["S 2.356", "S 2.356", "S 2.356", "S 2.356", "S 2.356", "S 2.356"], "the_replaced_atom's_bonds_ang": ["S 2.409", "S 2.409", "S 2.409", "S 2.409", "S 2.409", "S 2.409"], "atoms_near_the_dopant_ang": ["V 0.000 0.000 0.000", "S 0.000 1.797 1.525", "S 0.000 1.797 -1.525", "S 1.556 -0.898 1.525", "S 1.556 -0.898 -1.525", "S -1.556 -0.898 1.525", "S -1.556 -0.898 -1.525", "W -1.583 2.747 0.000", "W 1.582 2.747 0.000", "W 3.170 -0.003 0.000"]}, "lattice_strain": {"method": "r²SCAN+rVV10 in VASP 6.6.1 (our patched build): the doped cell's stress, less the undoped cell's and corrected for the plane waves' cutoff and the forces left on its atoms, over the host's stiffness. This is the strain that would free the cell, to first order, averaged over the dopant's orientations. It includes the free carriers' own effect. The bands below are at the undoped lattice, and the gap's further change is the undoped host's under this strain, in r²SCAN+rVV10.", "known_error": "Against measured lattices, for 17 dopants in Si, Ge, diamond, GaAs, GaSb and two oxides, the median error in the strain over the dopants' density was 0.25 Å³, or 9%, with every sign right, which passed our check. In those oxides, Nb's in SrTiO₃ was 1% too large, and Sn's in In₂O₃ 37% too small. It has no layered host.", "mean_linear_strain_percent": -0.352, "by_axis_percent": {"across c": 0.178, "along c": -1.412}, "linear_strain_over_the_dopants'_density_ang3": -1.53, "gap's_further_change_eV": -0.076}, "bands": {"method": "Each method is a self-consistent run in VASP 6.6.1 (our patched build) on the structure above, with a Gaussian smearing of 0.08 eV and no spin–orbit coupling. Our own script unfolds its orbitals by projecting them on the host's Bloch states. A doped cell's band edge is where most of the weight of the host's edge state has gone, so the dopant's own states may lie in the gap beyond it. Where the dopant splits degenerate states, an edge or valley is the mean of those that fold onto one k-point of the cell. Changes are from the same cell with no dopant, and an edge's own shift is against the mean potential at the cores of the host's atoms beyond the dopant's neighbours. A share on an atom is that of the weight within all the atoms' spheres. Carriers count as free where over half of their orbital (or 35%, if that gives a whole number of them) lies on the host's few states nearest the edge, or nearly all on its nearest dozen, and the edge itself holds some. Two filled orbitals that share one such state evenly count as one. The plane waves reach 330 eV, with the PAW files S_GW, V_sv and W_sv. The undoped host's Fermi surface for that many carriers comes from fine k-meshes of its primitive cell, in the same method, at 0 K, and gives the rigid bands' values. The unfolded band's shift and slope at 4 pairs of k-points then give the values with the dopant, and those with the same carriers in a uniform background in its place. Those points lie away from the array's Bragg planes, on HSE06's surface for the nearest of 0.5, 1, 2 or 3 carriers in the cell. An ordered array also slows an orbital just by mixing in the host's states that it folds nearby, as a random alloy wouldn't. So the slope is divided by that which the same mixture of up to 14 of the nearest would have in the rigid bands. The Fermi level and the edges keep the array's repulsion between those states, except among nearly level ones, whose mean is taken. The optical mass is ne²/ε₀ωp², with ωp unscreened, so a measured plasma edge lies lower by about √ε∞. It has no enhancement by phonons. None of these functionals has the carriers' dynamical screening, which narrows a real doped crystal's gap, and only the hybrid has part of their exchange. Levels are from the doped cell's valence edge, and their ranges are over the k-points that were run. The dopant's own are the states with over a quarter of their weight on it, within the energies that were looked at.", "known_error": "The masses missed our check against measured plasma energies: for 10 pairs of host and dopant, HSE06's median error was 32%, and the meta-GGAs' 19 to 34%. In HSE06, Mo in In₂O₃ got no mass, and counts as a miss. P in Ge was within 1%, Sn in In₂O₃ about 10% too light, C in GaAs 45% too heavy, and Nb in SrTiO₃ 65% too light. Two labs' masses for Al in ZnO themselves differ by a factor of 1.8. The rise of the absorption edge, or of the Fermi level over the valence edge, missed our check: for 10 donors in oxides and GaN, HSE06's was always above the measured one, by a median of 0.24 eV, or 82%, and the meta-GGAs' by 0.23 to 0.29 eV. It had the right order in 39 of the 41 pairs of one lab's samples that differ by over 0.05 eV. The gap's narrowing by carriers missed our check: for Si in β-Ga₂O₃ and Zn in GaAs, HSE06 gave only about 12% of that inferred from measurements, and the meta-GGAs about 5%. In our tests on F in ZnO and Al in Si, a cutoff of 620 eV with finer grids moved the meta-GGAs' change of gap, Fermi level and mass by at most 1%. For Al in 54 atoms of Si, a finer k-mesh moved HSE06's by 3%, 1% and under 1%. The array's shape matters. For 147 dopants in two shapes of cell, scaled to one concentration, r²SCAN's change of gap differed by a median of 0.012 eV (28% of it), and for one in ten by over 0.04 eV, or more than its own size. Between two shapes of cell, for 120 donors and acceptors in r²SCAN, the dopant's effect on the Fermi level differed by a median of 0.006 eV (2% of its depth), and for one in ten by over 0.04 eV (9%). Its effect on the mass differed by under 4% of the mass for nine in ten. ", "HSE06, a screened hybrid": {"k_mesh": "3×3×3, through Γ", "spin": "It was started with a moment, and the array's moments are all parallel. An edge's level is the two spins' mean.", "outcome": "Each dopant gives 1 free hole to the host's valence band, or 2.3×10²¹ cm⁻³.", "moment_bohr_magnetons": {"in_the_dopant's_sphere": 0.79}, "undoped_gap_eV": 1.576, "gap_change_eV": -0.264, "conduction_edge": {"shift_eV": 0.105, "weight_kept_percent": 95, "on_the_dopant_percent": 13.0, "split_in_the_minority_spin_between": [{"shift_eV": 0.136, "weight_percent": 69}, {"shift_eV": 0.238, "weight_percent": 24}], "minority_spin_over_majority_eV": 0.128}, "valence_edge": {"shift_eV": 0.37, "weight_kept_percent": 78, "on_the_dopant_percent": 20.0, "split_in_the_minority_spin_between": [{"shift_eV": -0.734, "weight_percent": 21}, {"shift_eV": 0.761, "weight_percent": 78}], "minority_spin_over_majority_eV": 0.783}, "next_valleys": [{"band": "conduction", "at": "0.25 of the way from K to H", "from_the_edge_when_undoped_eV": 0.125, "change_eV": null}], "free_holes": {"undoped_in_a_uniform_background": {"gap_change_eV": -0.065, "fermi_level_below_the_valence_edge_eV": 0.773, "optical_mass_in_electron_masses": 0.756, "unscreened_plasma_energy_eV": 2.05}, "undoped_with_rigid_bands": {"fermi_level_below_the_valence_edge_eV": 0.745, "optical_mass_in_electron_masses": 0.776, "optical_mass_by_axis": {"across c": 0.676, "along c": 1.1}, "unscreened_plasma_energy_eV": 2.02, "states_at_the_fermi_level_per_eV_cm3": 9.6e+21}}, "dopant's_own_levels": [{"shell": "d", "lies": "in the conduction band", "spin": "majority", "mean_eV": 1.36, "range_eV": [1.25, 1.38], "filled_percent": 0, "on_the_dopant_percent": 44}, {"shell": "d", "lies": "in the conduction band", "spin": "majority", "mean_eV": 1.88, "range_eV": [1.65, 2.33], "filled_percent": 0, "on_the_dopant_percent": 49}, {"shell": "d", "lies": "in the conduction band", "spin": "minority", "mean_eV": 2.67, "range_eV": [2.09, 3.0], "filled_percent": 0, "on_the_dopant_percent": 36}], "energies_looked_at_eV": [-1.6, 2.8], "notes": ["We couldn't follow the unfolded band at the sampled k-points, where the dopant mixes strongly with it or another band crosses it, so it's given no Fermi level or mass."]}, "r²SCAN, a meta-GGA": {"k_mesh": "6×6×6, shifted off Γ", "spin": "It was started with a moment, and the array's moments are all parallel. An edge's level is the two spins' mean.", "outcome": "Each dopant gives 1 free hole to the host's valence band, or 2.3×10²¹ cm⁻³.", "moment_bohr_magnetons": {"in_the_dopant's_sphere": 0.08, "in_its_neighbours'": -0.01}, "undoped_gap_eV": 1.149, "gap_change_eV": -0.133, "conduction_edge": {"shift_eV": 0.1, "weight_kept_percent": 97, "on_the_dopant_percent": 18.0, "minority_spin_over_majority_eV": 0.012}, "valence_edge": {"shift_eV": 0.233, "weight_kept_percent": 91, "on_the_dopant_percent": 25.0, "split_in_the_minority_spin_between": [{"shift_eV": -0.865, "weight_percent": 8}, {"shift_eV": 0.259, "weight_percent": 91}], "minority_spin_over_majority_eV": 0.051}, "next_valleys": [{"band": "conduction", "at": "0.25 of the way from K to H", "from_the_edge_when_undoped_eV": 0.168, "change_eV": -0.117}], "free_holes": {"undoped_in_a_uniform_background": {"gap_change_eV": 0.021, "fermi_level_below_the_valence_edge_eV": 0.725, "optical_mass_in_electron_masses": 0.859, "unscreened_plasma_energy_eV": 1.92}, "undoped_with_rigid_bands": {"fermi_level_below_the_valence_edge_eV": 0.729, "optical_mass_in_electron_masses": 0.849, "optical_mass_by_axis": {"across c": 0.76, "along c": 1.11}, "unscreened_plasma_energy_eV": 1.93, "states_at_the_fermi_level_per_eV_cm3": 9.6e+21}, "rigid_bands'_change_with_spin_orbit_coupling": {"fermi_level's_depth_eV": -0.058, "optical_mass_percent": 0}}, "dopant's_own_levels": [{"shell": "d", "lies": "in the valence band", "spin": "majority", "mean_eV": -1.18, "range_eV": [-1.36, -1.01], "filled_percent": 100, "on_the_dopant_percent": 32}, {"shell": "d", "lies": "in the valence band", "spin": "majority", "mean_eV": -0.58, "range_eV": [-0.74, -0.03], "filled_percent": 53, "on_the_dopant_percent": 31}, {"shell": "d", "lies": "in the valence band", "spin": "minority", "mean_eV": -0.53, "range_eV": [-0.7, 0.02], "filled_percent": 42, "on_the_dopant_percent": 31}, {"shell": "d", "lies": "in the conduction band", "spin": "majority", "mean_eV": 1.75, "range_eV": [0.97, 2.66], "filled_percent": 0, "on_the_dopant_percent": 46}, {"shell": "d", "lies": "in the conduction band", "spin": "minority", "mean_eV": 1.85, "range_eV": [1.09, 2.68], "filled_percent": 0, "on_the_dopant_percent": 43}], "energies_looked_at_eV": [-1.7, 2.4], "notes": ["We couldn't follow the unfolded band at the sampled k-points, where the dopant mixes strongly with it or another band crosses it, so it's given no Fermi level or mass."]}, "TASK, a meta-GGA made for band gaps": {"k_mesh": "6×6×6, shifted off Γ", "spin": "It was started with a moment, and the array's moments are all parallel. An edge's level is the two spins' mean.", "outcome": "Each dopant gives 1 free hole to the host's valence band, or 2.3×10²¹ cm⁻³.", "moment_bohr_magnetons": {"in_the_dopant's_sphere": 0.14, "in_its_neighbours'": -0.02}, "undoped_gap_eV": 1.374, "gap_change_eV": -0.177, "conduction_edge": {"shift_eV": 0.086, "weight_kept_percent": 95, "on_the_dopant_percent": 23.0, "split_in_the_majority_spin_between": [{"shift_eV": -0.035, "weight_percent": 9}, {"shift_eV": 0.086, "weight_percent": 85}], "minority_spin_over_majority_eV": 0.022}, "valence_edge": {"shift_eV": 0.262, "weight_kept_percent": 89, "on_the_dopant_percent": 26.0, "split_in_the_minority_spin_between": [{"shift_eV": -0.811, "weight_percent": 10}, {"shift_eV": 0.307, "weight_percent": 89}], "minority_spin_over_majority_eV": 0.09}, "next_valleys": [{"band": "conduction", "at": "0.25 of the way from K to H", "from_the_edge_when_undoped_eV": 0.022, "change_eV": -0.092}], "free_holes": {"undoped_in_a_uniform_background": {"gap_change_eV": 0.011, "fermi_level_below_the_valence_edge_eV": 0.757, "optical_mass_in_electron_masses": 0.835, "unscreened_plasma_energy_eV": 1.95}, "undoped_with_rigid_bands": {"fermi_level_below_the_valence_edge_eV": 0.754, "optical_mass_in_electron_masses": 0.826, "optical_mass_by_axis": {"across c": 0.724, "along c": 1.15}, "unscreened_plasma_energy_eV": 1.96, "states_at_the_fermi_level_per_eV_cm3": 9.5e+21}}, "dopant's_own_levels": [{"shell": "d", "lies": "in the valence band", "spin": "majority", "mean_eV": -1.27, "range_eV": [-1.47, -1.08], "filled_percent": 100, "on_the_dopant_percent": 33}, {"shell": "d", "lies": "in the valence band", "spin": "majority", "mean_eV": -0.63, "range_eV": [-0.8, -0.05], "filled_percent": 56, "on_the_dopant_percent": 32}, {"shell": "d", "lies": "in the conduction band", "spin": "majority", "mean_eV": 1.81, "range_eV": [1.07, 2.81], "filled_percent": 0, "on_the_dopant_percent": 48}, {"shell": "d", "lies": "in the conduction band", "spin": "minority", "mean_eV": 1.92, "range_eV": [1.19, 2.84], "filled_percent": 0, "on_the_dopant_percent": 47}], "energies_looked_at_eV": [-1.8, 2.7], "notes": ["We couldn't follow the unfolded band at the sampled k-points, where the dopant mixes strongly with it or another band crosses it, so it's given no Fermi level or mass."]}, "LAK, a meta-GGA made for gaps and bonding": {"k_mesh": "6×6×6, shifted off Γ", "spin": "It was started with a moment, and lost it.", "outcome": "Each dopant gives 1 free hole to the host's valence band, or 2.3×10²¹ cm⁻³.", "undoped_gap_eV": 1.193, "gap_change_eV": -0.149, "conduction_edge": {"shift_eV": 0.099, "weight_kept_percent": 97, "on_the_dopant_percent": 20.0}, "valence_edge": {"shift_eV": 0.248, "weight_kept_percent": 91, "on_the_dopant_percent": 26.0, "split_between": [{"shift_eV": -0.874, "weight_percent": 8}, {"shift_eV": 0.268, "weight_percent": 91}]}, "next_valleys": [{"band": "conduction", "at": "0.25 of the way from K to H", "from_the_edge_when_undoped_eV": 0.162, "change_eV": -0.116}], "free_holes": {"undoped_in_a_uniform_background": {"gap_change_eV": 0.006, "fermi_level_below_the_valence_edge_eV": 0.765, "optical_mass_in_electron_masses": 0.854, "unscreened_plasma_energy_eV": 1.93}, "undoped_with_rigid_bands": {"fermi_level_below_the_valence_edge_eV": 0.759, "optical_mass_in_electron_masses": 0.844, "optical_mass_by_axis": {"across c": 0.763, "along c": 1.07}, "unscreened_plasma_energy_eV": 1.94, "states_at_the_fermi_level_per_eV_cm3": 9.1e+21}}, "dopant's_own_levels": [{"shell": "d", "lies": "in the valence band", "mean_eV": -1.21, "range_eV": [-1.42, -1.03], "filled_percent": 100, "on_the_dopant_percent": 32}, {"shell": "d", "lies": "in the valence band", "mean_eV": -0.6, "range_eV": [-0.78, -0.03], "filled_percent": 51, "on_the_dopant_percent": 31}, {"shell": "d", "lies": "in the conduction band", "mean_eV": 1.78, "range_eV": [0.99, 2.65], "filled_percent": 0, "on_the_dopant_percent": 47}], "energies_looked_at_eV": [-1.8, 2.5], "notes": ["We couldn't follow the unfolded band at the sampled k-points, where the dopant mixes strongly with it or another band crosses it, so it's given no Fermi level or mass.", "It may also have a state with a moment, as another method does. Their energies weren't compared."]}}, "run_times": ["PBEsol relaxation of a doped cell in VASP, 6 runs (72 atoms): 487 to 1,005 s each on 16 vCPUs (AMD EPYC, Intel Xeon).", "r²SCAN+rVV10 relaxation of a doped cell in VASP, 3 runs (72 atoms): 863 to 3,185 s each on 32 vCPUs (AMD EPYC).", "r²SCAN+rVV10 relaxation of a doped cell in VASP, 2 runs (24 atoms): 400 to 538 s each on 16 vCPUs (AMD EPYC).", "r²SCAN bands of the doped cell in VASP, 2 runs (24 atoms): 326 to 1,659 s each on 16 vCPUs (AMD EPYC, Intel Xeon).", "r²SCAN+rVV10 stress of the doped cell in VASP (24 atoms): 1,183 s on 16 vCPUs (Intel Xeon).", "r²SCAN+rVV10 stress of the undoped cell in VASP (24 atoms): 889 s on 8 vCPUs (AMD EPYC).", "r²SCAN bands of the undoped cell in VASP (24 atoms): 267 s on 16 vCPUs (AMD EPYC).", "r²SCAN bands of the undoped cell with carriers in a uniform background in VASP (24 atoms): 276 s on 16 vCPUs (AMD EPYC).", "TASK bands of the doped cell in VASP (24 atoms): 449 s on 16 vCPUs (Intel Xeon).", "TASK bands of the undoped cell in VASP (24 atoms): 322 s on 16 vCPUs (AMD EPYC).", "TASK bands of the undoped cell with carriers in a uniform background in VASP (24 atoms): 290 s on 16 vCPUs (AMD EPYC).", "LAK bands of the doped cell in VASP (24 atoms): 490 s on 16 vCPUs (Intel Xeon).", "LAK bands of the undoped cell in VASP (24 atoms): 316 s on 16 vCPUs (AMD EPYC).", "LAK bands of the undoped cell with carriers in a uniform background in VASP (24 atoms): 334 s on 16 vCPUs (AMD EPYC).", "HSE06 bands of the doped cell in VASP (24 atoms): 11,884 s on 32 vCPUs (AMD EPYC).", "HSE06 bands of the undoped cell in VASP (24 atoms): 3,518 s on 32 vCPUs (AMD EPYC).", "HSE06 bands of the undoped cell with carriers in a uniform background in VASP (24 atoms): 3,606 s on 32 vCPUs (Intel Xeon)."]}